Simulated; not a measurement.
{"formula": "BaSe", "space_group": "Fm-3m", "property": "the elastic constants, and the bulk, shear and Young's moduli", "method": {"name": "small strains, starting from the crystal as relaxed in LDA", "program": "our DFT code", "run_in": "LDA", "as_run": ["Our DFT code strained the relaxed crystal, in LDA."], "in_general": "The cell is strained slightly along each independent direction, its atoms are relaxed, and the elastic constants are read from the stresses, in the ground state's own method and magnetic order. The moduli are Hill's means for a dense polycrystal at 0 K. They say how a perfect crystal gives at first, and nothing of when it yields or breaks. Our DFT code, VASP or ABINIT gives the forces and stresses, and our own scripts fit the constants to them. Outside our DFT code they also relax the atoms, and they correct VASP's stress for its cutoff."}, "notes": ["Our DFT code strained the relaxed crystal, in LDA."], "values": {"bulk_modulus_in_GPa": 44, "shear_modulus_in_GPa": 24, "Young's_modulus_in_GPa": 62}, "structure": {"cell": {"a": 6.482}, "sites": [["Ba", "4a", 0, 0, 0], ["Se", "4b", 0.5, 0.5, 0.5]], "relaxed_in": "LDA", "starting_structure": "a measured one from the Crystallography Open Database"}, "notes_on_the_results": {"notes": ["Elastic constants in GPa (atoms relaxed under strains of about 1%): C₁₁ = 104, C₁₂ = 14.2, C₄₄ = 15.6.", "A polycrystal, by Hill's mean: bulk modulus 44.2 GPa, shear modulus 24.3 GPa, Young's modulus 61.6 GPa, Poisson's ratio 0.27."]}, "run_times": {"this_calculation": ["Our DFT code, LDA relaxation in a fixed cell for the elastic constants, 2 runs (2 atoms, 7×7×7 k-mesh, 1 step): 1 to 2 s each on 4 vCPUs (Intel Xeon)."]}}